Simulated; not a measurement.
{"formula": "CeGdH2Br4", "space_group": "P-6m2", "property": "magnetic ground state among collinear orders", "method": {"name": "r²SCAN+rVV10", "program": "dft", "known_error": "On compounds of Ce, Yb and the actinides in our tests, it told rightly whether a magnet has a net moment or is an antiferromagnet in 29 of 41, and gave moments to 30 of 43 that have no magnetic order."}, "notes": ["The moments are spins alone, and a site's is that within a sphere whose radius is about 0.4 of its atom's shortest bond.", "r²SCAN leaves the 4f electron of trivalent Ce at the Fermi level, which can make an insulator a metal. A partly filled 4f shell has several states in r²SCAN, and a calculation can end in one that is up to 0.1 eV per atom above the lowest.", "Beside the open 4f shell of trivalent Ce, Eu or Yb, the gap in r²SCAN+rVV10 usually opens at the 4f levels, and was 4 to 8 times too narrow in our tests on five oxides.", "The moment on Ce is the spin alone, without the orbital moment, which opposes the spin and is usually larger."], "caution": "Some of these results are doubtful; see the notes after them.", "values": {"magnetic_order": "ferrimagnetic", "kind_of_order_is_decided_in_this_method": false, "net_moment_μB_per_formula_unit": 6.0, "magnetisation_T": 0.37, "site_moments_μB": {"Ce": -0.92, "Gd": 6.87}, "list_of_orders_from_another_structure_or_filling": [{"order": "spins opposed in 2/3 of the Ce–Ce pairs at 3.94 Å, 1/3 at 6.82 Å and none of the Ce–Gd pairs at 7.00 Å", "energy_meV_per_magnetic_atom": -61}, {"order": "spins opposed in 2/3 of the Ce–Ce pairs at 3.94 Å, 2/3 at 6.82 Å and all of the Ce–Gd pairs at 7.00 Å", "energy_meV_per_magnetic_atom": -61}, {"order": "spins opposed in 2/3 of the Ce–Ce pairs at 3.94 Å, 2/3 at 6.82 Å and half of the Ce–Gd pairs at 7.00 Å", "energy_meV_per_magnetic_atom": -61}, {"order": "the ground state's order (spins opposed in none of the Ce–Ce pairs at 3.94 Å, none at 6.82 Å and all of the Ce–Gd pairs at 7.00 Å)", "energy_meV_per_magnetic_atom": 0.0}, {"order": "parallel spins", "energy_meV_per_magnetic_atom": 0}]}, "structure": {"cell": {"a": 3.947, "c": 13.972}, "sites": [["Ce", "1a", 0, 0, 0], ["Gd", "1b", 0, 0, 0.5], ["H", "1c", "1/3", "2/3", 0], ["H", "1f", "2/3", "1/3", 0.5], ["Br", "2h", "1/3", "2/3", 0.3647], ["Br", "2i", "2/3", "1/3", 0.1413]], "relaxed_in": "r²SCAN+rVV10", "starting_structure": "a calculated one from the Open Quantum Materials Database"}, "ground_state": {"method": "r²SCAN+rVV10", "program": "dft", "energy_above_hull_meV_per_atom": 7}, "notes_on_the_results": {"notes": ["By their coarse meshes of k-points, the list's energies can be several meV off.", "The magnetic order is undecided, since the lowest states are too close to rank with confidence. One of them has a net moment of 8.0 μB per formula unit, and the values are for another. Spins are parallel out to 6.84 Å, and opposed in all of the Ce–Gd pairs at 6.99 Å and in none of the Ce–Ce pairs at 7.89 Å.", "This is the lowest state found from seven collinear starts. The list's distances and energies, per Ce or Gd atom, are from rougher runs with fewer k-points, on the structure to which parallel spins first relaxed. With the two compared states relaxed and with the full k-points, this state lies within 0.1 meV per Ce or Gd atom of parallel spins. The order that is lowest in the list has no final run to set against this one, so the pattern of the opposed spins is in doubt. The list leaves out further states, from −61 up.", "Parallel spins gain 72 meV per Ce or Gd atom by a distortion that changes the crystal's symmetry, to which an opposed order led, and the comparison allows for that. Much of that gain may come from another filling of the f orbitals, and not from the atoms' moves.", "A distortion to a lower symmetry strains the crystal by up to 0.2% and shifts atoms by up to 0.01 Å, which is averaged out in the structure that is given.", "The list is from before parallel spins gained 72 meV per Ce or Gd atom, so its differences hold much of that gain, and aren't couplings of the spins."]}}